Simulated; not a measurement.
{"formula": "LuCrO3", "space_group": "Pnma", "property": "electric field gradients and quadrupole couplings", "method": {"name": "r²SCAN+U (U = 1 eV on Cr)", "program": "dft", "known_error": "In our tests on 74 crystals, none a known magnet or with a U, 83 quadrupole couplings lay typically 10% from the measured ones, but small ones can be far off, and in four salts with nearly degenerate d orbitals Fe's Mössbauer splittings were mostly 1.6 to 3 times too large."}, "notes": ["The gradients are for atoms at rest. Vzz is the tensor's principal value of largest size. A coupling is the size of eQVzz/h, for the isotope's tabulated quadrupole moment Q (Stone, IAEA, INDC(NDS)-0833, 2021). A site's number counts its element's sites in the structure's order.", "Spin–orbit coupling is left out, which can move the gradients at and beside Lu. In our tests it moved some heavy elements' by next to nothing, and Bi's in Bi₂Se₃ by over half.", "The gradients are those of the magnetic state, whose order, uneven filling of the orbitals or slight distortion can give a site a gradient or an asymmetry that the structure's symmetry forbids. Where it makes a site's atoms differ, the largest is given. An NQR line leaves out the hyperfine field of that order, which would split it.", "The remaining notes are on the crystal's structure and ground state.", "In our tests on oxides, the gap in r²SCAN with a U missed measured ones by 0.5 eV on average, and was about as often too wide as too narrow.", "r²SCAN+U can choose the wrong magnetic order, or give one to a crystal that really has none."], "structure": {"cell": {"a": 5.502, "b": 7.485, "c": 5.167}, "sites": [["Lu", "4c", 0.0716, 0.25, 0.479], ["Cr", "4a", 0, 0, 0], ["O", "4c", 0.4566, 0.25, 0.6185], ["O", "8d", 0.1952, 0.5597, 0.6893]], "relaxed_in": "r²SCAN+U (U = 1 eV on Cr)", "starting_structure": "a calculated one from the Materials Project"}, "values": {"sites": {"Lu": {"Vzz_1e21_V_per_m2": -19.0, "asymmetry": 0.54, "isotope": "175Lu", "quadrupole_coupling_size_MHz": 1599, "highest_NQR_line_MHz": 332}, "Cr": {"Vzz_1e21_V_per_m2": 0.77, "asymmetry": 0.38, "isotope": "53Cr", "quadrupole_coupling_size_MHz": 2.8, "highest_NQR_line_MHz": 1.43}, "O1": {"Vzz_1e21_V_per_m2": 4.64, "asymmetry": 0.38, "Vzz_axis": "along b", "isotope": "17O", "quadrupole_coupling_size_MHz": 2.87, "highest_NQR_line_MHz": 0.839}, "O2": {"Vzz_1e21_V_per_m2": 4.59, "asymmetry": 0.46, "Vzz_axis": "at 21° to its shortest bond (to Cr)", "isotope": "17O", "quadrupole_coupling_size_MHz": 2.84, "highest_NQR_line_MHz": 0.82}}}, "ground_state": {"method": "r²SCAN+U", "program": "dft", "energy_above_hull_meV_per_atom": 0, "magnetic_order": "antiferromagnetic"}, "notes_on_the_results": {"notes": ["By Löwdin's projections, O1's p orbital along the axis of Vzz holds 1.61 electrons, and the two across it 1.71 each on average; O2's p orbital along the axis of Vzz holds 1.61 electrons, and the two across it 1.71 each on average. These counts move charge from anions to cations, so they compare only between sites with like neighbours, and to about 0.03 electron. In our tests an imbalance of under 0.2 electron followed the gradient poorly."]}, "run_times": {"this_property": ["r²SCAN+U single point with electric field gradients (20 atoms, 200 k-points, spin-polarised): 34 s on 16 vCPUs (AMD EPYC).", "r²SCAN+U single point (20 atoms, 200 k-points, spin-polarised): 42 s on 16 vCPUs (AMD EPYC).", "Together these used 20 vCPU-minutes."]}}